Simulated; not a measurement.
{"formula": "Sm3Au3Bi4", "space_group": "I-43d", "property": "point defect", "of": {"defect": "interstitial Au"}, "method": {"name": "DD-RSH-CAM supercell at one k-point, with the atoms held where r²SCAN+rVV10 left them after a search in PBEsol, and corrected for its size", "program": "VASP 6.6.1, with our DFT code for the band gap and the permittivities, and pydefect 0.10.1 for the correction"}, "notes": ["Charges from +3 to −1 were calculated, in a supercell of 60 atoms whose images lie 10.1 Å apart. There, at one mean-value k-point, away from Γ, VASP relaxed nine defect structures with PBEsol, and then, with r²SCAN+rVV10, the best at each charge that the defect held. A relaxation stops, often at its first step in the second functional, once it is predicted to gain under 4 meV more in the first or 8 meV in the second, and that gain is counted. One that runs out of steps may have up to 50 meV left. The size correction (after Kumagai and Oba) uses a static permittivity of 36.", "Where Au has a partly filled d or f shell, its levels are less sure, since its structures and spins come from semilocal functionals, and a hybrid too can misplace such a shell.", "Only its likeliest places were calculated, so a lower one may have been missed. Only the nearest neighbours are listed, so longer bonds may be left out.", "A shallow level's depth isn't the hybrid's own, since the model takes its mass and permittivity from the study in r²SCAN.", "The remaining notes are on the crystal's structure and ground state.", "Sm is calculated as trivalent, with its 4f electrons held in the core, so their moment and levels are left out. Its PAW file is pslibrary's, regenerated with an added f projector that was set by agreement with VASP.", "Sm's empty 4f level may really lie below the conduction band, and narrow the gap.", "Without spin–orbit coupling, the gap in r²SCAN+rVV10 of a compound of Pb, Bi or Po can be far wider than the real one, as it is in PbTe and Bi₂Te₃."], "caution": "The crystal's structure or ground state is in some doubt; see the notes after the results.", "values": {"host_band_gap_eV": 0.6, "stable_charges": [1, 0], "transition_levels": [{"charges": "+1/0", "above_valence_band_eV": 0.6, "below_conduction_band_eV": 0.0, "kind": "shallow donor"}]}, "structure": {"cell": {"a": 10.136}, "sites": [["Sm", "12a", 0.375, 0, 0.25], ["Au", "12b", 0.875, 0, 0.25], ["Bi", "16c", 0.0896, 0.0896, 0.0896]], "relaxed_in": "r²SCAN+rVV10", "starting_structure": "a calculated one from the Materials Project"}, "ground_state": {"method": "r²SCAN+rVV10", "program": "our DFT code", "energy_above_hull_meV_per_atom": 0, "magnetic_order_without_4f_moments": "none"}, "notes_on_the_results": {"notes": ["VASP then ran DD-RSH-CAM on two of the defect's structures and on the perfect cell, with the atoms held. Those are the states that were stable in r²SCAN or might become so, with any other spin that lay lowest in PBEsol but that neither of the two could hold, and the hybrid hasn't tested any other charge. The valence-band top is the perfect cell's highest level, moved by r²SCAN's step from its k-point to the true top, and the gap of 0.6 eV is DD-RSH-CAM's by our DFT code. Spin–orbit coupling is left out, and may narrow that gap by up to about 1 eV. The 4f electrons of Sm are held in the core, so any band edge, level or trapping that they would bring is left out. DD-RSH-CAM's share of exact exchange falls from 100% at short range to 3% at long range, which is the inverse of the crystal's electronic permittivity, and is half way between at 0.4 Å. Where a band edge is made of d levels whose shell isn't full, DD-RSH-CAM's gap can be far too wide: by 1 to 3 eV in the monoxides from MnO to NiO (Liu et al., 2020, J. Phys.: Condens. Matter 32, 015502). In our tests it is 0.7 eV too wide in TiO₂, whose shell is empty, and in LiCoO₂, whose cobalt has no moment, it is 6.5 eV where HSE06 gives 4.2.", "As the Fermi level rises through the gap, the defect's charge goes from +1 to 0. (+1/0) is shallow: no deeper state of its electron was found, and a hydrogen-like model with a calculated band mass of 0.2 free-electron masses binds it by under 0.01 eV. No negative state was found to be stable in the gap.", "Counting from the valence-band top, the study from r²SCAN+rVV10's energies, in HSE06's gap of 0.8 eV, has (+1/0) shallow, under 0.01 eV from the conduction-band bottom by a hydrogen-like model.", "At a charge of +1, it has 2 Bi at 2.68 to 2.72 Å, 3 Sm at 2.93 Å and 3 Au at 2.97 Å.", "The remaining notes are on the crystal's structure and ground state.", "A further run in VASP shows that spin–orbit coupling may open, close or invert a gap in the ground state."], "on_the_method": {"known_error": "This sort of defect wasn't checked systematically, but donors' levels deeper than 0.1 eV were 0.4 eV from measured ones on average, and anion vacancies' 0.2 eV."}}, "run_times": {"this_property": ["Our DFT code, r²SCAN DFPT permittivity and Born charges with their ground state (20 atoms, 5×5×5 k-mesh, 10×10×10 k-mesh for the field's response in a reduced basis): 9.5 min on 16 vCPUs (AMD EPYC).", "Our DFT code, RPA@r²SCAN dielectric matrix at one q-point with its ground state (20 atoms, 1 k-point, 2,172 empty bands, 100 eV screening cutoff): 56 s on 16 vCPUs (Intel Xeon).", "Our DFT code, DD-RSH-CAM single point (20 atoms, 3×3×3 k-mesh): 2.4 min on 16 vCPUs (Intel Xeon).", "Our DFT code, DD-RSH-CAM's screened stand-in single point with band energies (20 atoms, 3×3×3 k-mesh, bands at 1 k-point): 3.1 min on 16 vCPUs (Intel Xeon).", "Our DFT code, r²SCAN single point, 2 runs (20 atoms): 16 s (3×3×3 k-mesh) and 39 s (5×5×5 k-mesh) on 4 vCPUs (Intel Xeon).", "Our DFT code, r²SCAN single point with band energies, 2 runs (20 atoms, 4×4×4 k-mesh): 16 s (bands at 20 k-points) and 30 s (bands at 19 k-points) on 16 vCPUs (Intel Xeon).", "Our DFT code, r²SCAN single point with band energies (20 atoms, 32 k-points, bands at 4 k-points): 34 s on 4 vCPUs (Intel Xeon).", "Our DFT code, HSE06 single point with band energies (20 atoms, 3×3×3 k-mesh, bands at 1 k-point): 1.7 min on 16 vCPUs (AMD EPYC).", "Our DFT code, r²SCAN DFPT Γ-point phonons, permittivity and Born charges with their ground state (20 atoms, 5×5×5 k-mesh, 10×10×10 k-mesh for the field's response in a reduced basis): 19 min on 32 vCPUs (Intel Xeon).", "pydefect, finite-size charge corrections, 10 runs: 2 to 3 s each on 4 vCPUs (AMD EPYC), summing to 27 s.", "Its runs, timed or not, include those on the perfect crystal, and the semilocal search for the defect's structures."]}}